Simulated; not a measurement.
{"formula": "Ca4Ta2O9", "space_group": "P6_3/m", "property": "relaxed structure and formation energy", "method": {"name": "r²SCAN", "program": "dft", "known_error": "On oxides and halides in our tests, it missed measured formation enthalpies by 0.07 eV per atom and volumes by 1% on average. Its competing phases and elements may have used any of our builds. Put on one zero, their energies agreed within 0.13 meV per atom in nine of ten, but about one magnetic run in fifty ended in another state."}, "notes": ["The values with spin–orbit coupling rest on a further run, with no atom moved. All the others leave it out.", "The hull is built from a list of measured and predicted phases of these elements, in the same method. Most of those were relaxed by a learned potential and then loosely by DFT, which in a few left the potential's cell as it was.", "In our tests the cohesive energies of 22 transition metals missed by 0.4 eV per atom on average, and a compound carries its elements' errors in proportion.", "A label such as Ca1 counts that element's sites, in the structure's order.", "The formation energy is relative to fcc Ca, bcc Ta and O₂ molecules.", "The relaxed crystal is itself among the listed phases, one from the Materials Project.", "In a wide-gap oxide of Ti, V, Nb, Ta, Mo or W, the gap in r²SCAN is typically 0 to 15% below the measured edge of absorption, by our tests."], "values": {"formation_energy_eV_per_atom": -3.309, "energy_above_hull_meV_per_atom": 34, "cohesive_energy_eV_per_atom": 6.63, "band_gap_eV": 5.07, "gap_is_direct": false, "least_direct_gap_eV": 5.2, "density_g_per_cm3": 5.32, "volume_Å3_per_atom": 13.87, "magnetic_order": "none", "formation_energy_with_spin_orbit_eV_per_atom": -3.307, "band_gap_with_spin_orbit_eV": 5.03, "least_direct_gap_with_spin_orbit_eV": 5.14, "dimensions_of_bonding": 3, "is_polar": false, "nearest_neighbours_Å": {"Ta–O": 1.88, "Ca–O": 2.28}, "neighbours": {"Ca1": "9 O (3 at 2.33 and 6 at 2.91 Å) [3 more O at 3.33 Å]", "Ca2": "6 O at 2.33 Å [CaO₆ octahedron, angles 84 to 96°]", "Ca3": "6 O (3 at 2.28 and 3 at 2.47 Å)", "Ta": "6 O (3 at 1.88 and 3 at 2.16 Å) [TaO₆ octahedron, uneven bonds, angles 77 to 104°]", "O1": "2 Ta at 2.16 Å and 3 Ca (1 at 2.33 and 2 at 2.47 Å)", "O2": "1 Ta at 1.88 Å and 3 Ca (1 at 2.28, 1 at 2.33 and 1 at 2.91 Å)"}, "shortest_distances_of_other_pairs_Å": {"Ta–Ta": 3.01, "Ca–Ca": 3.23, "Ca–Ta": 3.27}, "lowest_mixture_of_other_formulas": [{"formula": "Ca5Ta4O15", "space_group": "P-3c1", "share_of_atoms": 0.8, "formation_energy_eV_per_atom": -3.33, "structure_is_by_analogy": true}, {"formula": "CaO", "space_group": "Fm-3m", "share_of_atoms": 0.2, "formation_energy_eV_per_atom": -3.219, "structure_is_from": "the Materials Project"}], "energy_above_that_mixture_meV_per_atom": -1}, "structure": {"cell": {"a": 5.655, "c": 15.022}, "sites": [["Ca", "2a", 0, 0, 0.25], ["Ca", "2b", 0, 0, 0], ["Ca", "4f", "1/3", "2/3", 0.1424], ["Ta", "4f", "1/3", "2/3", 0.6499], ["O", "6h", 0.428, 0.0329, 0.25], ["O", "12i", 0.057, 0.3437, 0.598]], "relaxed_in": "r²SCAN", "before_relaxation": {"source": "a calculated one from the Materials Project", "space_group": "P-1", "cell": {"a": 5.761, "b": 5.762, "c": 14.873, "alpha": 89.9, "beta": 89.8, "gamma": 60.05}, "sites": [["Ca", "1a", 0, 0, 0], ["Ca", "1b", 0, 0, 0.5], ["Ca", "2i", 0.0007, 0.002, 0.2448], ["Ca", "2i", 0.3344, 0.3334, 0.1562], ["Ca", "2i", 0.3399, 0.3327, 0.405], ["Ta", "2i", 0.3285, 0.335, 0.6508], ["Ta", "2i", 0.333, 0.3327, 0.8507], ["O", "2i", 0.0391, 0.3806, 0.7478], ["O", "2i", 0.0511, 0.6558, 0.8997], ["O", "2i", 0.0603, 0.6458, 0.589], ["O", "2i", 0.2826, 0.0677, 0.5898], ["O", "2i", 0.2939, 0.0516, 0.9012], ["O", "2i", 0.3472, 0.7057, 0.0993], ["O", "2i", 0.366, 0.7089, 0.4154], ["O", "2i", 0.3815, 0.5767, 0.746], ["O", "2i", 0.4249, 0.9569, 0.2531]]}}, "notes_on_the_results": {"notes": ["DFT reaches this structure both by itself and after a learned potential has taken the relaxation's first steps. No distortion of lower symmetry was looked for, except any that an order of spins or orbitals brings, so the crystal may be unstable against one.", "The crystal's relaxation began in space group P-1 with 30 atoms in the primitive cell, and ended within 0.03 Å of the higher symmetry of space group P6_3/m.", "Through its 9 O, Ca1 shares faces with 2 Ca, and edges with 6 Ca and 6 Ta. Through its 6 O, Ca2 shares faces with 2 Ca, and corners with 6 Ca (Ca–O–Ca 116°) and 6 Ta. Through its 6 O, Ca3 shares a face with 1 Ca, edges with 3 Ca and 3 Ta, and corners with 3 Ca (Ca–O–Ca 116°) and 3 Ta. Through its 6 O, Ta shares a face with 1 Ta, edges with 6 Ca, and corners with 6 Ca.", "The crystal lies 34 meV per atom above another structure of this formula, one from the Materials Project in space group P2_1/c. That structure has a formation energy of −3.342 eV per atom and 12.7 Å³ per atom, and is listed with 60 atoms in its primitive cell. On its own mesh of k-points, that structure's gap is 4.5 eV in r²SCAN.", "No moments survive from a start with parallel spins.", "The band gap is indirect, from M to Γ. The least direct gap lies at Γ."]}, "run_times": {"relaxation_and_ground_state": ["The learned potential PET-MAD, first guess at the structure, which DFT may not use (30 atoms): 17 s on 4 vCPUs (AMD EPYC).", "r²SCAN single point, 3 runs (30 atoms, 24 k-points): from 8 s to 16 s (spin-polarised) on 16 vCPUs (AMD EPYC), summing to 37 s.", "r²SCAN relaxation, 4 runs (30 atoms): from 18 s to 36 s (both of those: 24 k-points, 12 steps) on 16 vCPUs (AMD EPYC), summing to 99 s.", "r²SCAN single point with band energies, 2 runs (30 atoms, 24 k-points): 18 s (bands at 51 k-points) and 27 s (bands at 102 k-points) on 16 vCPUs (AMD EPYC).", "r²SCAN+SOC single point with band energies (30 atoms, 24 k-points, bands at 10 k-points): 24 s on 16 vCPUs (AMD EPYC).", "Together these used 56 vCPU-minutes."]}}